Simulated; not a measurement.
{"formula": "CaWO4", "space_group": "I4_1/a", "property": "an insulator's onset of absorption, refractive index and limiting solar efficiency", "method": {"name": "an absorption spectrum, starting from the crystal as relaxed in r²SCAN", "program": "dft", "settings": {"gap": "own", "wavelength": 589, "thickness": 500}, "run_in": "r²SCAN", "by_quantity": ["optical gap: r²SCAN with independent particles and r²SCAN's gap, where absorption reaches 1 per μm", "birefringence: r²SCAN with independent particles and r²SCAN's gap, at 589 nm; in size", "birefringence: r²SCAN with independent particles and r²SCAN's gap, at long wavelengths; in size", "electronic permittivity: r²SCAN with independent particles and r²SCAN's gap; a mean over directions", "refractive index: r²SCAN with independent particles and r²SCAN's gap, at 589 nm; a mean over directions", "refractive index: r²SCAN with independent particles and r²SCAN's gap, at long wavelengths; a mean over directions"], "in_general": "Direct transitions are summed as independent particles, usually on r²SCAN's bands, and all are moved by one shift, to the chosen method's least direct gap. Excitons, local fields, phonons and spin–orbit coupling are left out. Abbe numbers are typically a quarter too high, and absorption near the edge is often only half the measured. The DFT code gives the shifted dielectric function and the gap's transitions, from few k-points, since it interpolates by k·p theory. Our own scripts work out the absorption, indices, Kane energy and a film's limiting efficiency under NREL's ASTM G173 spectrum."}, "notes": ["If p, d or f levels of W form a band edge, spin–orbit coupling mixes them, which can brighten a weak or forbidden transition, though not one that parity forbids, and can shrink the spread between polarisations."], "structure": {"origin_choice": 2, "cell": {"a": 5.241, "c": 11.345}, "sites": [["Ca", "4a", 0, 0.25, 0.125], ["W", "4b", 0, 0.25, 0.625], ["O", "16f", 0.1539, 0.0086, 0.7109]], "relaxed_in": "r²SCAN", "starting_structure": "a measured one from the Crystallography Open Database"}, "values": {"photon_energy_at_which_absorption_reaches_1_per_μm_in_eV": 4.81, "height_of_the_onset_of_absorption_above_the_band_gap_in_eV": 0.21, "Kane_energy_of_the_transition_across_the_least_direct_gap_in_eV": 0.0, "spread_of_the_onset_of_absorption_between_polarisations_in_eV": 0.16, "absorption_coefficient_at_589_nm_in_per_μm": 0, "limiting_solar_efficiency_of_a_film_500_nm_thick_in_%": 0, "refractive_index_at_589_nm": 2.12, "refractive_index_at_589_nm_if_that_lies_below_the_direct_gap": 2.12, "long-wave_refractive_index_by_independent_particles": 2.06, "electronic_permittivity_by_independent_particles": 4.26, "birefringence_at_589_nm": 0.053, "birefringence_at_589_nm_if_that_lies_below_the_direct_gap": 0.053, "long-wave_birefringence_by_independent_particles": 0.048, "Abbe_number": 26.4}, "notes_on_the_results": {"notes": ["Optical spectrum by independent particles, in the DFT code with r²SCAN, without excitons, local fields, phonons or spin–orbit coupling. The least direct gap is the same as in r²SCAN, 4.60 eV. That is also its band gap.", "The transition across r²SCAN's least direct gap, at Γ, is forbidden or nearly so: its Kane energy 2|p|²/m is under 0.01 eV. The first one at that point whose mean Kane energy is 1 eV or more lies 0.73 eV higher.", "Averaged over polarisations, absorption reaches 1 per μm (10⁴ cm⁻¹) at 4.81 eV, which is 0.21 eV above the band gap of 4.60 eV, and 10 per μm at 5.08 eV. At 589 nm (2.10 eV) there is none.", "Some polarisation reaches 1 per μm at 4.77 eV, and at 4.93 eV all of them do, a spread of 0.16 eV. By axis, it is first reached at 4.77 eV across c and 4.93 eV along c.", "Up to 12 eV, the mean ε₂ has peaks of 6.6 at 5.7 eV, 6.0 at 8.6 eV and 6.5 at 9.4 eV.", "With the ions held, the mean permittivity is 4.26 in the static limit, for a long-wave index of 2.06 and a birefringence of 0.048. At 589 nm the mean refractive index is 2.12 (2.14 across c and 2.09 along c), with a birefringence of 0.053. The mean index rises by 0.0425 from 656 to 486 nm, for an Abbe number of 26.4.", "So wide a gap takes little sunlight: a film 500 nm thick would have a limiting efficiency of 0.0%."]}, "run_times": {"this_calculation": ["r²SCAN single point with independent-particle optics, 2 runs (12 atoms, 128 k-points): 14 s (1 k-point for the optics, 43 empty bands) and 1.9 min (55 empty bands) on 4 vCPUs (Intel Xeon)."]}}